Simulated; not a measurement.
{"formula": "Cs2S", "space_group": "P6_3/mmc", "property": "band gap", "method": {"name": "HSE06, without phonons or spin–orbit coupling, but for the values that name the coupling", "program": "dft", "known_error": "In our tests on 150 semiconductors to which it gave 1 to 4 eV, HSE06 missed the measured gap by 0.3 eV on average, and was up to about 1 eV too narrow in ionic ones."}, "notes": ["The remaining notes are on the crystal's structure and ground state.", "A real form can lie above another if it is made at high pressure or temperature. DFT can also misrank two forms, as r²SCAN puts rutile above anatase, and hcp Co above bcc."], "structure": {"cell": {"a": 5.787, "c": 7.624}, "sites": [["Cs", "2a", 0, 0, 0], ["Cs", "2c", "1/3", "2/3", 0.25], ["S", "2d", "1/3", "2/3", 0.75]], "relaxed_in": "r²SCAN+rVV10", "starting_structure": "a calculated one from the Materials Project"}, "values": {"band_gap_eV": 3.24, "gap_type": "indirect", "valence_top_at": "K", "conduction_bottom_at": "Γ", "least_direct_gap_eV": 3.33, "least_direct_gap_at": "Γ", "band_gap_with_spin_orbit_eV": 3.23}, "ground_state": {"method": "r²SCAN+rVV10", "program": "dft", "energy_above_hull_meV_per_atom": 34, "band_gap_eV": 2.72, "magnetic_order": "none"}, "notes_on_the_results": {"notes": ["The gap with spin–orbit coupling is HSE06's, less the 0.01 eV that the coupling takes from the gap in r²SCAN on this structure.", "The remaining notes are on the crystal's structure and ground state.", "The crystal lies 34 meV per atom above another structure of this formula, a measured one (COD 1525329) in space group Pnma."]}, "run_times": {"this_property": ["HSE06 single point with band energies (6 atoms, 48 k-points, bands at 4 k-points): 10 s on 16 vCPUs (AMD EPYC).", "r²SCAN single point, 2 runs (6 atoms): 6 s (48 k-points) and 8 s (245 k-points) on 4 vCPUs (AMD EPYC).", "r²SCAN single point with band energies, 2 runs (6 atoms, 48 k-points): 6 s (bands at 12 k-points) and 9 s (bands at 53 k-points) on 4 vCPUs (AMD EPYC).", "r²SCAN+SOC single point with band energies (6 atoms, 48 k-points, with a search for the band edges over many further k-points): 5 s on 16 vCPUs (AMD EPYC).", "Together these used 5.9 vCPU-minutes.", "Of these, the runs added for a study of the band edges with spin–orbit coupling (methods run: r²SCAN, r²SCAN+SOC) used 3.3 vCPU-minutes.", "A calculation may also rest on runs that weren't added for it."]}}